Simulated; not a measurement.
{"material": "P-31c Ti₆O(0001) on Im-3m Cs(111)", "family": "joints between two conductors", "design": {"substrate": "Cs", "film": "Ti6O", "fit": 1}, "method": "One abrupt interface between two stoichiometric slabs in vacuum, at 0 K, with the film strained to the substrate. Each crystal was relaxed beforehand in r²SCAN+rVV10 in VASP. The learned potential PET-MAD ranked its faces and endings, and with D3 chose the arrangement, and but for a ferromagnet set the film's thinning and inner displacements and each slab's far face, which DFT holds as they are. r²SCAN+rVV10 in our DFT code (PAW, 480 eV, dipole correction) relaxed up to 6 Å on each side of the interface, and the same atoms of each slab alone, for up to three pairs of endings. The values are those of the pair with the highest work of separation less what its two cuts cost in the potential.", "check_against_measurements": {"summary": "The works were compared with published values for 30 pairs. The 6 pairs of solid elements, whose values rest on estimated surface energies, were 0.27 J/m² off (root mean square), but the 24 of a metal on a carbide, nitride or boride, mostly measured as liquid drops and then raised by 28% (the median by which the solid metals' calculated surface energies exceed their liquids' measured surface tensions), were 1.3 J/m² too high on average, and their differences hardly beat predicting none (1.15 against 1.26 J/m²). The work functions of 41 faces, nearly all of elements, were 0.31 eV off, and 0.11 eV too low on average. Works between other compounds, and the distance, are unchecked. About a fifth of the library was added after this comparison: most of its magnets, ordered alloys and semimetals, every crystal of over 24 atoms, and those with Pr, Nd or a noble gas.", "properties": {"work of separation": {"bar": "missed, with an error in a change of 1.18 J/m², against a bar of 0.45 and 1.44 for predicting no change", "least_change_taken_as_resolved": "1.45 J/m²"}, "contact potential": {"bar": "missed, with an error in a change of 0.41 eV, against a bar of 0.30 and 0.82 for predicting no change", "least_change_taken_as_resolved": "0.45 eV"}}}, "known_limit": "Where a line on other endings gives only their values, their warnings weren't printed. Such an ending may have a field, charge in its bands, next to no gap or rearranged atoms, as about half of those in a test of junctions did.", "warnings": ["Nothing tests whether the two crystals would react, or whether this interface could be grown. Other faces, endings or oxygen contents can give very different values."], "caution": "Some of these results are doubtful; see the notes after them.", "substrate": {"formula": "Cs", "space_group": "Im-3m", "lattice_lengths_A": [6.161, 6.161, 6.161], "face": "(111)", "cells_in_the_ending": 1, "outer_planes_before_relaxing": "Cs, Cs at 1.8 Å", "bare_work_function_eV": 2.02}, "film": {"formula": "Ti6O", "space_group": "P-31c", "lattice_lengths_A": [5.097, 5.097, 9.437], "face": "(0001)", "cells_in_the_ending": 1, "outer_planes_before_relaxing": "Ti₃, Ti₃ at 2.2 Å", "bare_work_function_eV": 4.74}, "fit": "3 cells of Ti₆O(0001) on 1 of Cs(111), with [01-10] along [10-1], in 65.7 Å² and 70 atoms; the film is strained by −1.3% and −1.3% in the plane and +0.7% along its normal", "values": {"work_of_separation_J_per_m2": 1.0, "shortest_distance_across_A": 3.5, "contact_potential_eV": 2.73}, "standard_errors": {}, "definitions": {"work_of_separation_J_per_m2": "The energy to part the interface into two relaxed slabs, with the film still strained.", "shortest_distance_across_A": "The shortest distance between an atom of the substrate and one of the film.", "contact_potential_eV": "The film's work function less the substrate's, on the bare faces that join."}, "search": ["the learned potential PET-MAD, with D3's dispersion, relaxed 32 placings of 2 pairs of endings, and has a work of separation of 0.66 J/m² for this one", "Ti₆O ends, before relaxing and in one cell of its face, in Ti₃, Ti₃ at 2.2 Å"], "other_endings": ["in the same DFT with Ti₆O ending in O, Ti₃ at 1.2 Å, which ranks 0.23 J/m² behind: contact potential +2.12 eV and work of separation 0.78 J/m²"], "bonding": "shortest distance across 3.50 Å (Ti–Cs, the film's atom first); contacts within 1.17 times their covalent radii and 0.7 Å of both atoms' shortest: Ti–Cs 4.6 per nm² at 3.50–3.70 Å", "structure": {"cell_A": [[8.712, 0.0, 0.0], [-4.356, 7.545, 0.0], [0.0, 0.0, 40.32]], "symbols": "Cs Cs Cs Cs Cs Cs Cs O Ti Ti Ti Ti Ti Ti O Ti Ti Ti Ti Ti Ti O Ti Ti Ti Ti Ti Ti O Ti Ti Ti Ti Ti Ti O Ti Ti Ti Ti Ti Ti O Ti Ti Ti Ti Ti Ti O Ti Ti Ti Ti Ti Ti O Ti Ti Ti Ti Ti Ti O Ti Ti Ti Ti Ti Ti", "substrate_atoms": 7, "positions_from_the_learned_potential_A": [[0.01, 0.02, 7.09], [4.36, 2.52, 8.75], [0.01, 5.03, 10.41], [8.71, -0.0, 12.32], [4.38, 2.55, 14.08], [0.12, 5.16, 17.07], [0.12, 0.12, 17.14], [0.12, 1.8, 33.23], [7.42, 0.98, 32.21], [0.12, 3.44, 32.21], [1.53, 0.99, 32.21], [3.01, 0.12, 29.97], [-2.78, 5.17, 29.97], [0.13, 0.12, 29.97], [-2.78, 6.84, 28.75], [1.58, 0.95, 27.51], [4.49, 6.01, 27.51], [-1.35, 6.01, 27.5], [0.12, 0.15, 25.25], [1.56, 2.64, 25.25], [-1.32, 2.65, 25.24], [0.12, 1.81, 24.0], [7.39, 0.98, 22.78], [0.13, 3.47, 22.77], [1.57, 0.98, 22.78], [3.0, 0.11, 20.56], [-2.77, 5.16, 20.56], [0.11, 0.12, 20.6], [4.48, 4.32, 33.23], [3.07, 3.5, 32.21], [4.48, 5.95, 32.21], [5.89, 3.5, 32.21], [-1.34, 2.64, 29.97], [5.93, 0.14, 29.97], [4.49, 2.64, 29.97], [5.93, 1.81, 28.75], [5.93, 3.46, 27.51], [4.49, 0.98, 27.51], [7.36, 0.98, 27.5], [4.47, 2.66, 25.24], [-2.8, 5.15, 25.24], [3.04, 5.16, 25.24], [4.48, 4.32, 23.99], [3.04, 3.49, 22.76], [4.48, 5.98, 22.77], [5.92, 3.5, 22.76], [-1.34, 2.64, 20.56], [5.94, 0.11, 20.56], [4.47, 2.64, 20.52], [0.12, 6.83, 33.23], [-1.29, 6.01, 32.21], [4.48, 0.92, 32.21], [1.53, 6.02, 32.21], [3.01, 5.15, 29.97], [1.57, 2.65, 29.97], [0.13, 5.15, 29.97], [1.57, 4.32, 28.75], [1.58, 5.98, 27.51], [0.14, 3.49, 27.51], [3.01, 3.49, 27.5], [0.12, 5.18, 25.25], [5.92, 0.12, 25.24], [3.04, 0.13, 25.24], [0.12, 6.85, 23.99], [-1.32, 6.01, 22.78], [4.48, 0.95, 22.75], [1.56, 6.01, 22.78], [3.0, 5.16, 20.57], [1.57, 2.64, 20.56], [0.12, 5.15, 20.6]], "relaxed_positions_A": [[0.01, 0.02, 7.09], [4.36, 2.52, 8.75], [0.01, 5.03, 10.41], [8.71, 0.0, 12.32], [4.42, 2.62, 16.81], [0.07, 5.13, 16.89], [0.09, 0.1, 17.05], [0.12, 1.8, 33.15], [7.43, 0.98, 32.14], [0.13, 3.43, 32.14], [1.54, 0.98, 32.14], [3.01, 0.12, 29.9], [-2.78, 5.16, 29.9], [0.14, 0.12, 29.9], [-2.78, 6.83, 28.68], [1.58, 0.94, 27.43], [4.5, 6.0, 27.43], [-1.35, 6.0, 27.43], [0.13, 0.13, 25.18], [1.57, 2.63, 25.17], [-1.31, 2.64, 25.17], [0.13, 1.8, 23.93], [7.4, 0.98, 22.68], [0.13, 3.44, 22.66], [1.58, 1.0, 22.68], [2.99, 0.14, 20.44], [-2.78, 5.17, 20.44], [0.13, 0.14, 20.55], [4.48, 4.32, 33.15], [3.07, 3.49, 32.14], [4.48, 5.95, 32.14], [5.89, 3.5, 32.14], [-1.34, 2.63, 29.9], [5.93, 0.13, 29.9], [4.49, 2.63, 29.9], [5.93, 1.8, 28.68], [5.94, 3.46, 27.43], [4.5, 0.97, 27.43], [7.37, 0.97, 27.43], [4.48, 2.64, 25.17], [-2.79, 5.14, 25.17], [3.05, 5.15, 25.17], [4.48, 4.3, 23.93], [3.04, 3.49, 22.67], [4.49, 5.96, 22.67], [5.93, 3.5, 22.66], [-1.35, 2.65, 20.44], [5.96, 0.13, 20.44], [4.47, 2.63, 20.51], [0.12, 6.83, 33.15], [-1.29, 6.01, 32.14], [4.48, 0.92, 32.14], [1.54, 6.01, 32.14], [3.01, 5.15, 29.9], [1.58, 2.65, 29.9], [0.14, 5.15, 29.9], [1.58, 4.32, 28.68], [1.58, 5.97, 27.43], [0.14, 3.49, 27.43], [3.01, 3.49, 27.43], [0.13, 5.16, 25.18], [5.93, 0.11, 25.17], [3.05, 0.12, 25.17], [0.13, 6.82, 23.93], [-1.33, 6.01, 22.68], [4.49, 0.92, 22.65], [1.58, 6.01, 22.67], [3.0, 5.18, 20.45], [1.58, 2.66, 20.44], [0.11, 5.18, 20.54]], "largest_force_eV_per_A": 0.04}, "notes_on_the_results": {"warnings": ["The interface has rearranged, moving an atom of Cs in Cs by 2.7 Å. The work includes that, and another search could end elsewhere."]}, "run_times": ["structure search with the learned potential PET-MAD and D3 (70 atoms): 138 s on 16 vCPUs (AMD EPYC).", "r²SCAN+rVV10 relaxation of a slab in our DFT code, 4 runs (63 to 70 atoms): 66 to 194 s each on 16 vCPUs (AMD EPYC, Intel Xeon).", "r²SCAN+rVV10 single point of a slab in our DFT code, 4 runs (63 to 70 atoms): 60 to 130 s each on 16 vCPUs (AMD EPYC).", "r²SCAN+rVV10 relaxation of a slab in our DFT code (7 atoms): 20 s on 16 vCPUs (AMD EPYC).", "r²SCAN+rVV10 single point of a slab in our DFT code (7 atoms): 26 s on 16 vCPUs (AMD EPYC)."]}